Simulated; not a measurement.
{"formula": "K2Bi2PaS6", "space_group": "C2/m", "property": "refractive index and optical absorption", "method": {"name": "r²SCAN+rVV10 by independent particles, moved to HSE06's gap, without excitons, local fields, phonons or spin–orbit coupling", "program": "dft", "known_error": "In our test on PbTe, whose gap spin–orbit coupling nearly closes, this method falsely made it a solar cell of 28% efficiency."}, "notes": ["Spin–orbit coupling, which is left out, splits a partly filled f shell, and may change the gap and this spectrum markedly.", "The onsets share the error of HSE06's gap. We have no test on such magnets, and in our tests on four magnetic dioxides of actinides HSE06 missed the measured gap by 0.3 eV on average.", "Coordinates of k are in the reciprocal axes of the conventional cell.", "The remaining notes are on the crystal's structure and ground state.", "Few compounds of Pa have been made, so a missing competing phase is likelier than usual.", "A partly filled 5f shell has several states in r²SCAN, and a calculation can end in one that is up to 0.1 eV per atom above the lowest, with another gap and another ranking of the magnetic orders.", "r²SCAN puts the filled 5f levels of protactinium too high and the empty ones too low, so the real gap may be much wider than r²SCAN's.", "The ground state's two gaps alone don't show whether spin–orbit coupling has inverted the bands.", "With spin–orbit coupling a gap in r²SCAN+rVV10 is usually too narrow, unless the bands are inverted, so it needn't be nearer the real one than the gap without.", "r²SCAN+rVV10 can choose the wrong magnetic order, or give one to a crystal that really has none."], "caution": "Some of these results are doubtful; see the notes after them.", "values": {"refractive_index_at_long_wavelengths": 2.39, "electronic_permittivity": 5.69, "refractive_index_at_589_nm": 2.55, "refractive_index_at_589_nm_by_polarisation": {"perpendicular to the ab plane": 2.3, "along a": 2.65, "along b": 2.67}, "birefringence_at_long_wavelengths": 0.26, "birefringence_at_589_nm": 0.368, "abbe_number": null, "onset_of_direct_absorption_at_1_per_μm_eV": 2.24, "onset_above_band_gap_eV": 0.19, "onset_of_direct_absorption_at_10_per_μm_eV": 4.41, "direct_absorption_at_589_nm_per_μm": 0, "efficiency_of_an_ideal_solar_cell_0.5_μm_thick_by_direct_absorption_percent": 12.3}, "structure": {"cell": {"a": 7.072, "b": 12.213, "c": 7.79, "beta": 108.18}, "sites": [["K", "4g", 0, 0.1704, 0], ["Bi", "4h", 0, 0.3327, 0.5], ["Pa", "2c", 0, 0, 0.5], ["S", "4i", 0.2503, 0, 0.2941], ["S", "8j", 0.232, 0.1638, 0.7055]], "relaxed_in": "r²SCAN+rVV10", "starting_structure": "a calculated one from the Alexandria database"}, "ground_state": {"method": "r²SCAN+rVV10", "program": "dft", "energy_above_hull_meV_per_atom": 36, "magnetic_order": "ferromagnetic", "kind_of_order_is_decided_in_this_method": false}, "notes_on_the_results": {"notes": ["Spin–orbit coupling takes much of r²SCAN+rVV10's gap, so this spectrum, which lacks it, may be far from the real one.", "Every transition is moved up by 1.31 eV, which makes the least direct gap 2.12 eV, as in HSE06. The band gap in HSE06 is 2.05 eV, and without a phonon or the flip of a spin nothing is absorbed between the two.", "The transition across r²SCAN+rVV10's least direct gap, at the zone-boundary point k = (0.5, 0.5, 0), is forbidden or nearly so: its Kane energy 2|p|²/m is under 0.01 eV. The first transition at that point whose mean Kane energy is 1 eV or more lies 2.48 eV higher.", "Some polarisation reaches 1 per μm at 2.21 eV, and at 2.95 eV all of them do, a spread of 0.75 eV. The first polarisation lies along b and the last nearly perpendicular to the ab plane, 90° apart. In between, the strongest absorption falls back to 1.1 per μm, at 2.58 eV.", "Up to 9 eV, the mean ε₂, smoothed by 0.1 eV, has peaks of 0.39 at 2.4 eV and 16 at 5.1 eV.", "The mean index rises by 0.0456 from 656 to 486 nm, for an Abbe number of 34.0, which doesn't count, since the crystal absorbs at or near those wavelengths.", "Sunlight (AM1.5G) offers 13.5 mA/cm² above the band gap of 2.05 eV, of which a film 500 nm thick on a mirror, with no reflection at its front, absorbs 7.7 by direct transitions. With only the radiative loss of a perfect absorber with that gap, a film's efficiency would be 12.3%. That is as uncertain as the absorption near the edge.", "The shift exceeds the gap that it corrects, so the strength of the absorption near the edge is uncertain. Where that absorption is strong, the index is uncertain too, even at long wavelengths. In a magnet one shift for all transitions is crude, and those within an ion's own shell, which colour many such crystals, are missing. With Bi and Pa, spin–orbit coupling could lower the edge by anything from almost nothing to about 1.2 eV, and no value from this spectrum is corrected for that. If p, d or f levels of Bi and Pa form a band edge, spin–orbit coupling mixes them, which can brighten a weak or forbidden transition, though not one that parity forbids, and can shrink the spread between polarisations. r²SCAN+rVV10 misplaces the f levels of Pa, so the transitions from or to them are unreliable.", "The remaining notes are on the crystal's structure and ground state.", "The ground state's moments on protactinium are the spins alone, without the orbital moments that spin–orbit coupling brings. The real moments on protactinium, and their order, may be quite different, or they may vanish.", "The magnetic order is undecided, since the lowest states are too close to rank with confidence. The spins lie 7.1 Å or more apart and hardly couple, so they would be paramagnetic at all but the lowest temperatures."]}, "run_times": {"this_property": ["HSE06 single point with band energies, 2 runs (11 atoms, 3×3×3 k-mesh, bands at 7 k-points, spin-polarised): 2.0 to 5.1 min each on 16 vCPUs.", "PBEsol+U single point, 2 runs (11 atoms, 8 k-points, spin-polarised): 18 to 23 s each on 4 vCPUs (Intel Xeon).", "PBEsol+U search for the lowest filling of the orbitals (11 atoms, 8 k-points, spin-polarised, light settings): 15 s on 4 vCPUs (Intel Xeon).", "r²SCAN+rVV10 single point with independent-particle optics, 2 runs (11 atoms, 162 k-points, spin-polarised): 26 s (1 k-point for the optics, 30 empty bands) and 12 min (69 empty bands, k·p interpolation between the k-points) on 16 vCPUs.", "Together these used 5.4 vCPU-hours."]}}